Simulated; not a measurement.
{"formula": "PtO2", "space_group": "P6_3mc", "property": "point defect", "of": {"defect": "O vacancy", "site": ["O", "2a", 0, 0, 0.1133]}, "method": {"name": "DD-RSH-CAM supercell at one k-point, with the atoms held where r²SCAN+rVV10 left them after a search in PBEsol, and corrected for its size", "program": "VASP 6.6.1, with our DFT code for the band gap and the permittivities, and pydefect 0.10.1 for the correction", "known_error": "Seven anion vacancies' levels were 0.2 eV from measured ones on average."}, "notes": ["Charges from +2 to −2 were calculated, in a supercell of 72 atoms whose images lie 10.3 Å apart. There, at one mean-value k-point, away from Γ, VASP relaxed eleven defect structures with PBEsol, and then, with r²SCAN+rVV10, the best at each charge that the defect held. A relaxation stops, often at its first step in the second functional, once it is predicted to gain under 4 meV more in the first or 8 meV in the second, and that gain is counted. One that runs out of steps may have up to 50 meV left. The size correction (after Kumagai and Oba) uses a static permittivity of 3.7 to 12.9 by axis. Of two sites it is on the one that is lowest at a charge of +2, by 0.01 eV in PBEsol. Its other charges were started only there, and on another site its levels may differ.", "Each charge's spin was chosen at a k-point that splits degenerate levels, and in PBEsol unless another came close there, so a higher one may be the true one.", "The remaining notes are on the crystal's structure and ground state.", "In our tests on compounds of Rh, Ir, Pd, Pt or Au with oxygen or a halogen, the gap in r²SCAN+rVV10 was typically 30 to 50% narrower than HSE06's, which may itself be too wide."], "caution": "Some of these results are doubtful; see the notes after them.", "structure": {"cell": {"a": 3.118, "c": 8.246}, "sites": [["Pt", "2b", "1/3", "2/3", 0], ["O", "2a", 0, 0, 0.1133], ["O", "2b", "1/3", "2/3", 0.387]], "relaxed_in": "r²SCAN+rVV10", "starting_structure": "a calculated one from the Materials Project"}, "values": {"host_band_gap_eV": 3.58, "stable_charges": [0, -1, -2], "transition_levels": [{"charges": "0/-1", "above_valence_band_eV": 2.34, "below_conduction_band_eV": 1.24}, {"charges": "-1/-2", "above_valence_band_eV": 3.2, "below_conduction_band_eV": 0.38}]}, "ground_state": {"method": "r²SCAN+rVV10", "program": "our DFT code", "energy_above_hull_meV_per_atom": 73, "magnetic_order": "none"}, "notes_on_the_results": {"notes": ["VASP then ran DD-RSH-CAM on three of the defect's structures and on the perfect cell, with the atoms held. Those are the states that were stable in r²SCAN or might become so, and the hybrid hasn't tested any other charge. The valence-band top is the perfect cell's highest level, moved by r²SCAN's step from its k-point to the true top, and the gap of 3.6 eV is DD-RSH-CAM's by our DFT code. These values leave out spin–orbit coupling, which widens the ground state's gap by 0.02 eV. DD-RSH-CAM's share of exact exchange falls from 100% at short range to 13% at long range, which is the inverse of the crystal's electronic permittivity, and is half way between at 0.3 Å. Where a band edge is made of d levels whose shell isn't full, DD-RSH-CAM's gap can be far too wide: by 1 to 3 eV in the monoxides from MnO to NiO (Liu et al., 2020, J. Phys.: Condens. Matter 32, 015502). In our tests it is 0.7 eV too wide in TiO₂, whose shell is empty, and in LiCoO₂, whose cobalt has no moment, it is 6.5 eV where HSE06 gives 4.2.", "As the Fermi level rises through the gap, the defect's charge goes from 0 to −1, then −2. (0/−1) lies 2.34 eV above the valence-band top and 1.24 eV below the conduction-band bottom. (−1/−2) lies 3.20 eV above the valence-band top and 0.38 eV below the conduction-band bottom. No positive state was found to be stable in the gap.", "Counting from the valence-band top, the study from r²SCAN+rVV10's energies, in HSE06's gap of 3.0 eV, has (0/−1) at 2.29 eV; (−1/−2) at 2.90 eV. That puts (0/−1) 0.75 eV and (−1/−2) 0.15 eV below HSE06's conduction-band bottom.", "At a charge of 0, its 3 nearest Pt (at first 2.03 Å away) move about 0.1 Å inwards. At a charge of −1, with one unpaired electron and 92% of the atoms' spin on three Pt and three O, its 3 nearest Pt (at first 2.03 Å away) move about 0.1 Å inwards. At a charge of −2, with two unpaired electrons and 88% of the atoms' spin on three Pt and three O, its 3 nearest Pt (at first 2.03 Å away) move about 0.1 Å inwards.", "At a charge of −1, DD-RSH-CAM leaves a force of 1.1 eV/Å, net of any in the perfect cell, on an atom, so that state might gain up to some tenths of an eV by relaxing.", "The remaining notes are on the crystal's structure and ground state.", "The crystal lies 73 meV per atom above another structure of this formula, a measured one (COD 1530633) in space group Pnnm."]}, "run_times": {"this_property": ["Our DFT code, r²SCAN DFPT permittivity and Born charges with their ground state (6 atoms, 324 k-points, further k-points of its own for the field's response): 10 s on 4 vCPUs (AMD EPYC).", "Our DFT code, RPA@r²SCAN dielectric matrix at one q-point with its ground state (6 atoms, 9 k-points, 623 empty bands, 150 eV screening cutoff): 12 s on 4 vCPUs (Intel Xeon).", "Our DFT code, DD-RSH-CAM single point (6 atoms, 192 k-points): 18 s on 16 vCPUs (Intel Xeon).", "Our DFT code, DD-RSH-CAM's screened stand-in single point with band energies (6 atoms, 192 k-points, bands at 5 k-points): 38 s on 16 vCPUs (Intel Xeon).", "Our DFT code, r²SCAN single point, 2 runs (6 atoms): 5 s (192 k-points) and 7 s (720 k-points) on 4 vCPUs (AMD EPYC).", "Our DFT code, r²SCAN single point with band energies, 3 runs (6 atoms, 192 k-points): from 6 s (bands at 30 k-points) to 8 s (bands at 89 k-points) on 4 vCPUs (AMD EPYC), summing to 20 s.", "Our DFT code, HSE06 single point with band energies (6 atoms, 192 k-points, bands at 5 k-points): 35 s on 16 vCPUs (Intel Xeon).", "Our DFT code, r²SCAN single point with band energies (6 atoms, 324 k-points, bands at 4 k-points): 9 s on 4 vCPUs (Intel Xeon).", "Our DFT code, r²SCAN DFPT Γ-point phonons, permittivity and Born charges with their ground state (6 atoms, 324 k-points, further k-points of its own for the field's response): 71 s on 4 vCPUs (Intel Xeon).", "pydefect, finite-size charge corrections, 13 runs: 2 to 3 s each on 4 vCPUs, summing to 30 s.", "Its runs, timed or not, include those on the perfect crystal, and the semilocal search for the defect's structures."]}}